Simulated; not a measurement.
{"formula": "RaFeRuO6", "space_group": "P312", "property": "Bader charges", "method": {"name": "r²SCAN+U (U = 2.5 eV on Fe), with Bader's analysis of the density", "program": "our DFT code", "known_error": "In our tests on over 100 crystals, our DFT code's and VASP's mean charges of an element differed by 0.01 e in the median, and by about 0.3 e at most, in perchlorates, where our DFT code's match a calculation with all the electrons."}, "notes": ["A Bader charge is not an oxidation state: in a salt it's usually smaller, and in an alloy it also counts how the atoms share the space.", "Our own script averages the atoms' charges, and gives any maximum of the density on a bond between two like atoms of a non-metal or metalloid to those atoms.", "The values leave out spin–orbit coupling.", "The remaining notes are on the crystal's structure and ground state.", "Nearly all the compounds of Ra from which the hull is built are copies of like elements' compounds, so a missing competing phase is likelier than usual.", "The magnetic orders were compared without spin–orbit coupling, which is strong on Ru, and can change which is lowest.", "r²SCAN+U can choose the wrong magnetic order, or give one to a crystal that really has none."], "caution": "The crystal's structure or ground state is in some doubt; see the notes after the results.", "values": {"mean_charges_e": {"Ra": 1.75, "Fe": 1.97, "Ru": 2.14, "O": -0.98}, "mean_basin_volumes_Å3": {"Ra": 29.4, "Fe": 6.4, "Ru": 10.0, "O": 14.3}}, "structure": {"cell": {"a": 5.105, "c": 5.864}, "sites": [["Ra", "1a", 0, 0, 0], ["Fe", "1d", "1/3", "2/3", 0.5], ["Ru", "1f", "2/3", "1/3", 0.5], ["O", "6l", 0.0114, 0.3945, 0.6796]], "relaxed_in": "r²SCAN+U (U = 2.5 eV on Fe)", "starting_structure": "a guess, made by putting other elements into another crystal's structure, with its cell estimated from like compounds, by learned potentials and a fit to DFT's volumes"}, "ground_state": {"method": "r²SCAN+U", "program": "our DFT code", "energy_above_hull_meV_per_atom": 78, "magnetic_order": "antiferromagnetic"}, "notes_on_the_results": {"notes": ["The remaining notes are on the crystal's structure and ground state.", "The crystal has moments on Ru, which has no U, and in our tests on such compounds the gap in r²SCAN+U was typically a third of HSE06's."]}, "run_times": {"this_property": ["Our DFT code, r²SCAN+U single point with Bader charges (18 atoms, 256 k-points, spin-polarised): 57 s on 16 vCPUs (Intel Xeon)."]}}